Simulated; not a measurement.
{"formula": "Ba2GaSi", "space_group": "P2_1/m", "property": "Bader charges", "method": {"name": "r²SCAN, with Bader's analysis of the density", "program": "our DFT code", "known_error": "In our tests on over 100 crystals, our DFT code's and VASP's mean charges of an element differed by 0.01 e in the median, and by about 0.3 e at most, in perchlorates, where our DFT code's match a calculation with all the electrons."}, "notes": ["A Bader charge is not an oxidation state: in a salt it's usually smaller, and in an alloy it also counts how the atoms share the space.", "Our own script averages the atoms' charges, and gives any maximum of the density on a bond between two like atoms of a non-metal or metalloid to those atoms.", "Electrons between the atoms, as in an electride, count as an atom's unless the density has a maximum there."], "caution": "The crystal's structure or ground state is in some doubt; see the notes after the results.", "values": {"mean_charges_e": {"Ba": 1.13, "Ga": -0.87, "Si": -1.39}, "mean_basin_volumes_Å3": {"Ba": 32.4, "Ga": 33.4, "Si": 36.9}}, "structure": {"cell": {"a": 6.781, "b": 4.299, "c": 9.773, "beta": 108.46}, "sites": [["Ba", "2e", 0.2066, 0.25, 0.4299], ["Ba", "2e", 0.7122, 0.25, 0.93], ["Ga", "2e", 0.6646, 0.25, 0.2772], ["Si", "2e", 0.1622, 0.25, 0.7806]], "relaxed_in": "r²SCAN", "starting_structure": "a calculated one from the Alexandria database"}, "ground_state": {"method": "r²SCAN", "program": "our DFT code", "energy_above_hull_meV_per_atom": 24, "magnetic_order": "ferromagnetic", "kind_of_order_is_decided_in_this_method": false}, "notes_on_the_results": {"notes": ["The remaining notes are on the crystal's structure and ground state.", "The magnetic order is undecided, since a rougher run with opposed spins, which are slight within the atomic spheres, ended near or below parallel spins and wasn't followed up. DFT often gives a metal weak moments that the real one lacks, so this one's may not be real."]}, "run_times": {"this_property": ["Our DFT code, r²SCAN single point with Bader charges (8 atoms, 324 k-points, spin-polarised): 51 s on 16 vCPUs (AMD EPYC)."]}}